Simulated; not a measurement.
{"series": "A free film of θ (C2/m) Al2O3 with (100) faces, 6 layers of cations thick, in a 2×1 cell, at its crystal's own lattice, with both faces ended alike", "what_changes": "the ending", "about": "These values are gathered from the members' own records, and the series may have further members that aren't given here. A pair of members is compared in the methods that have both. The methods disagree on it if two put it in opposite orders, each by more than any stated margin, and it's otherwise too close to tell if one is within that margin. Signs are counted likewise. A percentage is null where the mean size is within the margin. Agreement between methods doesn't show that they're right.", "quantities": [{"quantity": "the mean surface energy of its two faces, against free H2O at 0 K, in J/m²", "methods_and_checks": ["Single points, in VASP unless another code is named, on r²SCAN+rVV10 structures that the learned potential PET-MAD searched, at 0 K with static nuclei. One-shot HSE06 is HSE06's energy and levels on r²SCAN+rVV10's orbitals, without self-consistency. r²SCAN+rVV10's adsorption energies of water, with no vibrations, against 10 heats measured on oxides' powders: 39% off on average (our mark is 25%), and 10 are too large in size; the changes between them are 59% off (mark 50%), and 26 of 33 go the right way. This missed our marks. r²SCAN+rVV10's adsorption energies of water and ammonia, with no vibrations, against 6 from thermal desorption off single faces of TiO2 and MgO: 24% off on average (our mark is 25%), and 5 are too large in size; the changes between them are 40% off (mark 50%), and 6 of 6 go the right way. This met our marks. r²SCAN+rVV10's surface energies with water, against 7 measured on powders: 62% off on average (our mark is 25%), and 0 are too large in size; the changes between them are 92% off (mark 50%), and 13 of 17 go the right way. This missed our marks. A search with twice the effort, from another seed, found a lower form, by over 0.02 J/m², in 3 of 34 films with an ending or moved ions that keep their phase. The largest gain was 0.09 J/m², or 8% of their mean surface energy. The records give the forms so found, but a film with no such start may have missed as much."], "members": [{"member": "1 × (H2O taken up) on each face", "r²SCAN+rVV10": 0.603, "r²SCAN": 0.455, "PBEsol": 0.391, "LDA": 0.438, "one-shot HSE06": 0.41}, {"member": "2 × (H2O taken up) on each face", "note": "The bare film that its change counts from lies on another cut of the crystal, so that change includes rearranging the film from one cut to the other.", "r²SCAN+rVV10": -0.125, "r²SCAN": -0.187, "PBEsol": -0.311, "LDA": -0.535, "one-shot HSE06": -0.124}, {"member": "3 × (H2O taken up) on each face", "note": "The bare film that its change counts from lies on another cut of the crystal, so that change includes rearranging the film from one cut to the other. Some of its molecules are on no cation, and its levels depend on how those are turned, so they aren't compared.", "r²SCAN+rVV10": -0.477, "r²SCAN": -0.485, "PBEsol": -0.663, "LDA": -1.042, "one-shot HSE06": -0.357}, {"member": "5 × (H2O taken up) on each face", "note": "The bare film that its change counts from lies on another cut of the crystal, so that change includes rearranging the film from one cut to the other. Some of its molecules are on no cation, and its levels depend on how those are turned, so they aren't compared.", "r²SCAN+rVV10": -1.35, "r²SCAN": -1.256, "PBEsol": -1.341, "LDA": -1.992, "one-shot HSE06": -0.995}], "agreement": {"margin": 0.02, "all methods": {"on_each_member's_sign": {"agree": 4, "disagree": 0}, "on_each_pair's_order": {"agree": 6, "disagree": 0}}, "r²SCAN against r²SCAN+rVV10": {"on_each_member's_sign": {"agree": 4, "disagree": 0}, "on_each_pair's_order": {"agree": 6, "disagree": 0}, "mean_difference": -0.031, "mean_absolute_difference_as_percent_of_the_mean_size": 12.2, "mean_absolute_difference_in_changes_between_members_as_percent_of_their_mean_size": 12.6}, "PBEsol against r²SCAN+rVV10": {"on_each_member's_sign": {"agree": 4, "disagree": 0}, "on_each_pair's_order": {"agree": 6, "disagree": 0}, "mean_difference": -0.144, "mean_absolute_difference_as_percent_of_the_mean_size": 23.2, "mean_absolute_difference_in_changes_between_members_as_percent_of_their_mean_size": 10.7}, "LDA against r²SCAN+rVV10": {"on_each_member's_sign": {"agree": 4, "disagree": 0}, "on_each_pair's_order": {"agree": 6, "disagree": 0}, "mean_difference": -0.446, "mean_absolute_difference_as_percent_of_the_mean_size": 69.7, "mean_absolute_difference_in_changes_between_members_as_percent_of_their_mean_size": 25.5}, "one-shot HSE06 against r²SCAN+rVV10": {"on_each_member's_sign": {"agree": 4, "disagree": 0}, "on_each_pair's_order": {"agree": 6, "disagree": 0}, "mean_difference": 0.0708, "mean_absolute_difference_as_percent_of_the_mean_size": 26.2, "mean_absolute_difference_in_changes_between_members_as_percent_of_their_mean_size": 28.4}}}, {"quantity": "the film's energy over the compound's usual crystal, against free H2O at 0 K, in meV per cation", "methods_and_checks": ["Single points, in VASP unless another code is named, on r²SCAN+rVV10 structures that the learned potential PET-MAD searched, at 0 K with static nuclei. One-shot HSE06 is HSE06's energy and levels on r²SCAN+rVV10's orbitals, without self-consistency. r²SCAN+rVV10's adsorption energies of water, with no vibrations, against 10 heats measured on oxides' powders: 39% off on average (our mark is 25%), and 10 are too large in size; the changes between them are 59% off (mark 50%), and 26 of 33 go the right way. This missed our marks. r²SCAN+rVV10's adsorption energies of water and ammonia, with no vibrations, against 6 from thermal desorption off single faces of TiO2 and MgO: 24% off on average (our mark is 25%), and 5 are too large in size; the changes between them are 40% off (mark 50%), and 6 of 6 go the right way. This met our marks. r²SCAN+rVV10's surface energies with water, against 7 measured on powders: 62% off on average (our mark is 25%), and 0 are too large in size; the changes between them are 92% off (mark 50%), and 13 of 17 go the right way. This missed our marks. A search with twice the effort, from another seed, found a lower form, by over 0.02 J/m², in 3 of 34 films with an ending or moved ions that keep their phase. The largest gain was 0.09 J/m², or 8% of their mean surface energy. The records give the forms so found, but a film with no such start may have missed as much."], "members": [{"member": "1 × (H2O taken up) on each face", "r²SCAN+rVV10": 179.0, "r²SCAN": 131.8, "PBEsol": 160.9, "LDA": 202.1, "one-shot HSE06": 114.6}, {"member": "2 × (H2O taken up) on each face", "note": "The bare film that its change counts from lies on another cut of the crystal, so that change includes rearranging the film from one cut to the other.", "r²SCAN+rVV10": 55.7, "r²SCAN": 22.8, "PBEsol": 42.1, "LDA": 37.2, "one-shot HSE06": 24.1}, {"member": "3 × (H2O taken up) on each face", "note": "The bare film that its change counts from lies on another cut of the crystal, so that change includes rearranging the film from one cut to the other. Some of its molecules are on no cation, and its levels depend on how those are turned, so they aren't compared.", "r²SCAN+rVV10": -4.0, "r²SCAN": -27.6, "PBEsol": -17.6, "LDA": -48.8, "one-shot HSE06": -15.4}, {"member": "5 × (H2O taken up) on each face", "note": "The bare film that its change counts from lies on another cut of the crystal, so that change includes rearranging the film from one cut to the other. Some of its molecules are on no cation, and its levels depend on how those are turned, so they aren't compared.", "r²SCAN+rVV10": -151.9, "r²SCAN": -158.2, "PBEsol": -132.6, "LDA": -209.8, "one-shot HSE06": -123.4}], "agreement": {"margin": 3.0, "all methods": {"on_each_member's_sign": {"agree": 4, "disagree": 0}, "on_each_pair's_order": {"agree": 6, "disagree": 0}}, "r²SCAN against r²SCAN+rVV10": {"on_each_member's_sign": {"agree": 4, "disagree": 0}, "on_each_pair's_order": {"agree": 6, "disagree": 0}, "mean_difference": -27.5, "mean_absolute_difference_as_percent_of_the_mean_size": 28.2, "mean_absolute_difference_in_changes_between_members_as_percent_of_their_mean_size": 12.5}, "PBEsol against r²SCAN+rVV10": {"on_each_member's_sign": {"agree": 4, "disagree": 0}, "on_each_pair's_order": {"agree": 6, "disagree": 0}, "mean_difference": -6.5, "mean_absolute_difference_as_percent_of_the_mean_size": 16.5, "mean_absolute_difference_in_changes_between_members_as_percent_of_their_mean_size": 10.7}, "LDA against r²SCAN+rVV10": {"on_each_member's_sign": {"agree": 4, "disagree": 0}, "on_each_pair's_order": {"agree": 6, "disagree": 0}, "mean_difference": -24.5, "mean_absolute_difference_as_percent_of_the_mean_size": 36.9, "mean_absolute_difference_in_changes_between_members_as_percent_of_their_mean_size": 25.6}, "one-shot HSE06 against r²SCAN+rVV10": {"on_each_member's_sign": {"agree": 4, "disagree": 0}, "on_each_pair's_order": {"agree": 6, "disagree": 0}, "mean_difference": -19.7, "mean_absolute_difference_as_percent_of_the_mean_size": 34.8, "mean_absolute_difference_in_changes_between_members_as_percent_of_their_mean_size": 28.4}}}, {"quantity": "the film's gap, in eV", "methods_and_checks": [{"for": ["1 × (H2O taken up) on each face", "2 × (H2O taken up) on each face", "3 × (H2O taken up) on each face", "5 × (H2O taken up) on each face", "2 × (HF taken up) on each face", "3 × (HF taken up) on each face", "2 × (HCl taken up) on each face", "1 × (NH3 taken up) on each face", "2 × (NH3 taken up) on each face", "2 × (O replaced by NH) on each face"], "about": "Single points, in VASP unless another code is named, on r²SCAN+rVV10 structures that the learned potential PET-MAD searched, at 0 K with static nuclei. One-shot HSE06 is HSE06's energy and levels on r²SCAN+rVV10's orbitals, without self-consistency. The crystals' ionisation energies in HSE06, one-shot or self-consistent, against 9 from photoemission on oxides and GaN: 7% off on average (our mark is 10%), and 3 are too large in size; the changes between them are 71% off (mark 50%), and 24 of 27 go the right way. This missed our marks. A search with twice the effort, from another seed, found a lower form, by over 0.02 J/m², in 3 of 34 films with an ending or moved ions that keep their phase. The largest gain was 0.09 J/m², or 8% of their mean surface energy. The records give the forms so found, but a film with no such start may have missed as much. With hydrogen on the faces, the levels depend on which of several nearly tied arrangements is lowest. In 33 of our first 94 watered films with several forms, those within 0.1 eV of each other differed by over 0.5 eV in the vacuum's step, and by up to 1.9 eV, or 30% of an ionisation energy. One-shot gaps are wider than self-consistent ones by 10% in TiO2, 32% in CeO2, and within 5% of them in our other compounds that had both."}, {"for": ["1 × (O replaced by 2 F) on each face", "2 × (O replaced by 2 F) on each face", "1 × (O replaced by 2 Cl) on each face", "1 × (3 O replaced by 2 N) on each face", "1 × (O added as a peroxide) on each face"], "about": "Single points, in VASP unless another code is named, on r²SCAN+rVV10 structures that the learned potential PET-MAD searched, at 0 K with static nuclei. One-shot HSE06 is HSE06's energy and levels on r²SCAN+rVV10's orbitals, without self-consistency. The crystals' ionisation energies in HSE06, one-shot or self-consistent, against 9 from photoemission on oxides and GaN: 7% off on average (our mark is 10%), and 3 are too large in size; the changes between them are 71% off (mark 50%), and 24 of 27 go the right way. This missed our marks. A search with twice the effort, from another seed, found a lower form, by over 0.02 J/m², in 3 of 34 films with an ending or moved ions that keep their phase. The largest gain was 0.09 J/m², or 8% of their mean surface energy. The records give the forms so found, but a film with no such start may have missed as much. One-shot gaps are wider than self-consistent ones by 10% in TiO2, 32% in CeO2, and within 5% of them in our other compounds that had both."}], "members": [{"member": "1 × (H2O taken up) on each face", "r²SCAN+rVV10": 4.67, "one-shot HSE06": 5.58}, {"member": "2 × (H2O taken up) on each face", "note": "The bare film that its change counts from lies on another cut of the crystal, so that change includes rearranging the film from one cut to the other.", "r²SCAN+rVV10": 5.63, "one-shot HSE06": 6.63}, {"member": "3 × (H2O taken up) on each face", "note": "The bare film that its change counts from lies on another cut of the crystal, so that change includes rearranging the film from one cut to the other. Some of its molecules are on no cation, and its levels depend on how those are turned, so they aren't compared."}, {"member": "5 × (H2O taken up) on each face", "note": "The bare film that its change counts from lies on another cut of the crystal, so that change includes rearranging the film from one cut to the other. Some of its molecules are on no cation, and its levels depend on how those are turned, so they aren't compared."}, {"member": "2 × (HF taken up) on each face", "note": "The bare film that its change counts from lies on another cut of the crystal, so that change includes rearranging the film from one cut to the other.", "r²SCAN+rVV10": 5.69, "one-shot HSE06": 6.7}, {"member": "3 × (HF taken up) on each face", "note": "The bare film that its change counts from lies on another cut of the crystal, so that change includes rearranging the film from one cut to the other. Some of its molecules are on no cation, and its levels depend on how those are turned, so they aren't compared."}, {"member": "2 × (HCl taken up) on each face", "note": "Some of its molecules are on no cation, and its levels depend on how those are turned, so they aren't compared."}, {"member": "1 × (NH3 taken up) on each face", "note": "The first empty level of the film lies so near the vacuum's that it may be a state of the vacuum.", "r²SCAN+rVV10": 3.88, "one-shot HSE06": 4.62}, {"member": "2 × (NH3 taken up) on each face", "note": "Some of its molecules are on no cation, and its levels depend on how those are turned, so they aren't compared."}, {"member": "1 × (O replaced by 2 F) on each face", "note": "The bare film that its change counts from lies on another cut of the crystal, so that change includes rearranging the film from one cut to the other.", "r²SCAN+rVV10": 5.1, "one-shot HSE06": 6.15}, {"member": "2 × (O replaced by 2 F) on each face", "note": "The bare film that its change counts from lies on another cut of the crystal, so that change includes rearranging the film from one cut to the other.", "r²SCAN+rVV10": 5.2, "one-shot HSE06": 6.27}, {"member": "1 × (O replaced by 2 Cl) on each face", "r²SCAN+rVV10": 4.32, "one-shot HSE06": 5.17}, {"member": "2 × (O replaced by NH) on each face", "r²SCAN+rVV10": 4.79, "one-shot HSE06": 5.5}, {"member": "1 × (3 O replaced by 2 N) on each face", "r²SCAN+rVV10": 3.68, "one-shot HSE06": 4.56}, {"member": "1 × (O added as a peroxide) on each face", "r²SCAN+rVV10": 5.19, "one-shot HSE06": 6.37}], "agreement": {"margin": 0.05, "one-shot HSE06 against r²SCAN+rVV10": {"on_each_member's_sign": {"agree": 10, "disagree": 0}, "on_each_pair's_order": {"agree": 43, "disagree": 1, "too_close_to_tell": 1}, "mean_difference": 0.94, "mean_absolute_difference_as_percent_of_the_mean_size": 19.5, "mean_absolute_difference_in_changes_between_members_as_percent_of_their_mean_size": 21.9}}}, {"quantity": "the crystal's ionisation energy through the film's faces, as their mean, in eV", "methods_and_checks": [{"for": ["1 × (H2O taken up) on each face", "2 × (H2O taken up) on each face", "3 × (H2O taken up) on each face", "5 × (H2O taken up) on each face", "2 × (HF taken up) on each face", "3 × (HF taken up) on each face", "2 × (HCl taken up) on each face", "1 × (NH3 taken up) on each face", "2 × (NH3 taken up) on each face", "2 × (O replaced by NH) on each face"], "about": "Single points, in VASP unless another code is named, on r²SCAN+rVV10 structures that the learned potential PET-MAD searched, at 0 K with static nuclei. One-shot HSE06 is HSE06's energy and levels on r²SCAN+rVV10's orbitals, without self-consistency. The crystals' ionisation energies in HSE06, one-shot or self-consistent, against 9 from photoemission on oxides and GaN: 7% off on average (our mark is 10%), and 3 are too large in size; the changes between them are 71% off (mark 50%), and 24 of 27 go the right way. This missed our marks. A search with twice the effort, from another seed, found a lower form, by over 0.02 J/m², in 3 of 34 films with an ending or moved ions that keep their phase. The largest gain was 0.09 J/m², or 8% of their mean surface energy. The records give the forms so found, but a film with no such start may have missed as much. With hydrogen on the faces, the levels depend on which of several nearly tied arrangements is lowest. In 33 of our first 94 watered films with several forms, those within 0.1 eV of each other differed by over 0.5 eV in the vacuum's step, and by up to 1.9 eV, or 30% of an ionisation energy. One-shot gaps are wider than self-consistent ones by 10% in TiO2, 32% in CeO2, and within 5% of them in our other compounds that had both."}, {"for": ["1 × (O replaced by 2 F) on each face", "2 × (O replaced by 2 F) on each face", "1 × (O replaced by 2 Cl) on each face", "1 × (3 O replaced by 2 N) on each face", "1 × (O added as a peroxide) on each face"], "about": "Single points, in VASP unless another code is named, on r²SCAN+rVV10 structures that the learned potential PET-MAD searched, at 0 K with static nuclei. One-shot HSE06 is HSE06's energy and levels on r²SCAN+rVV10's orbitals, without self-consistency. The crystals' ionisation energies in HSE06, one-shot or self-consistent, against 9 from photoemission on oxides and GaN: 7% off on average (our mark is 10%), and 3 are too large in size; the changes between them are 71% off (mark 50%), and 24 of 27 go the right way. This missed our marks. A search with twice the effort, from another seed, found a lower form, by over 0.02 J/m², in 3 of 34 films with an ending or moved ions that keep their phase. The largest gain was 0.09 J/m², or 8% of their mean surface energy. The records give the forms so found, but a film with no such start may have missed as much. One-shot gaps are wider than self-consistent ones by 10% in TiO2, 32% in CeO2, and within 5% of them in our other compounds that had both."}], "members": [{"member": "1 × (H2O taken up) on each face", "r²SCAN+rVV10": 5.77, "one-shot HSE06": 6.61}, {"member": "2 × (H2O taken up) on each face", "note": "The bare film that its change counts from lies on another cut of the crystal, so that change includes rearranging the film from one cut to the other.", "r²SCAN+rVV10": 7.08, "one-shot HSE06": 7.92}, {"member": "3 × (H2O taken up) on each face", "note": "The bare film that its change counts from lies on another cut of the crystal, so that change includes rearranging the film from one cut to the other. Some of its molecules are on no cation, and its levels depend on how those are turned, so they aren't compared."}, {"member": "5 × (H2O taken up) on each face", "note": "The bare film that its change counts from lies on another cut of the crystal, so that change includes rearranging the film from one cut to the other. Some of its molecules are on no cation, and its levels depend on how those are turned, so they aren't compared."}, {"member": "2 × (HF taken up) on each face", "note": "The bare film that its change counts from lies on another cut of the crystal, so that change includes rearranging the film from one cut to the other.", "r²SCAN+rVV10": 7.93, "one-shot HSE06": 8.78}, {"member": "3 × (HF taken up) on each face", "note": "The bare film that its change counts from lies on another cut of the crystal, so that change includes rearranging the film from one cut to the other. Some of its molecules are on no cation, and its levels depend on how those are turned, so they aren't compared."}, {"member": "2 × (HCl taken up) on each face", "note": "Some of its molecules are on no cation, and its levels depend on how those are turned, so they aren't compared."}, {"member": "1 × (NH3 taken up) on each face", "note": "The first empty level of the film lies so near the vacuum's that it may be a state of the vacuum.", "r²SCAN+rVV10": 4.36, "one-shot HSE06": 5.2}, {"member": "2 × (NH3 taken up) on each face", "note": "Some of its molecules are on no cation, and its levels depend on how those are turned, so they aren't compared."}, {"member": "1 × (O replaced by 2 F) on each face", "note": "The bare film that its change counts from lies on another cut of the crystal, so that change includes rearranging the film from one cut to the other.", "r²SCAN+rVV10": 9.29, "one-shot HSE06": 10.13}, {"member": "2 × (O replaced by 2 F) on each face", "note": "The bare film that its change counts from lies on another cut of the crystal, so that change includes rearranging the film from one cut to the other.", "r²SCAN+rVV10": 7.88, "one-shot HSE06": 8.73}, {"member": "1 × (O replaced by 2 Cl) on each face", "r²SCAN+rVV10": 9.58, "one-shot HSE06": 10.43}, {"member": "2 × (O replaced by NH) on each face", "r²SCAN+rVV10": 5.81, "one-shot HSE06": 6.65}, {"member": "1 × (3 O replaced by 2 N) on each face", "r²SCAN+rVV10": 6.86, "one-shot HSE06": 7.71}, {"member": "1 × (O added as a peroxide) on each face", "r²SCAN+rVV10": 7.38, "one-shot HSE06": 8.22}], "agreement": {"margin": 0.05, "one-shot HSE06 against r²SCAN+rVV10": {"on_each_member's_sign": {"agree": 10, "disagree": 0}, "on_each_pair's_order": {"agree": 43, "disagree": 0, "too_close_to_tell": 2}, "mean_difference": 0.844, "mean_absolute_difference_as_percent_of_the_mean_size": 11.7, "mean_absolute_difference_in_changes_between_members_as_percent_of_their_mean_size": 0.3}}}, {"quantity": "the energy of the change from the bare film, against free H2O at 0 K, in eV for each (H2O taken up)", "methods_and_checks": ["Single points, in VASP unless another code is named, on r²SCAN+rVV10 structures that the learned potential PET-MAD searched, at 0 K with static nuclei. One-shot HSE06 is HSE06's energy and levels on r²SCAN+rVV10's orbitals, without self-consistency. r²SCAN+rVV10's adsorption energies of water, with no vibrations, against 10 heats measured on oxides' powders: 39% off on average (our mark is 25%), and 10 are too large in size; the changes between them are 59% off (mark 50%), and 26 of 33 go the right way. This missed our marks. r²SCAN+rVV10's adsorption energies of water and ammonia, with no vibrations, against 6 from thermal desorption off single faces of TiO2 and MgO: 24% off on average (our mark is 25%), and 5 are too large in size; the changes between them are 40% off (mark 50%), and 6 of 6 go the right way. This met our marks. r²SCAN+rVV10's surface energies with water, against 7 measured on powders: 62% off on average (our mark is 25%), and 0 are too large in size; the changes between them are 92% off (mark 50%), and 13 of 17 go the right way. This missed our marks. A search with twice the effort, from another seed, found a lower form, by over 0.02 J/m², in 3 of 34 films with an ending or moved ions that keep their phase. The largest gain was 0.09 J/m², or 8% of their mean surface energy. The records give the forms so found, but a film with no such start may have missed as much."], "members": [{"member": "1 × (H2O taken up) on each face", "r²SCAN+rVV10": -0.804, "r²SCAN": -0.694, "PBEsol": -0.691, "LDA": -0.965, "one-shot HSE06": -0.541}, {"member": "2 × (H2O taken up) on each face", "note": "The bare film that its change counts from lies on another cut of the crystal, so that change includes rearranging the film from one cut to the other.", "r²SCAN+rVV10": -1.142, "r²SCAN": -1.001, "PBEsol": -1.058, "LDA": -1.472, "one-shot HSE06": -0.813}, {"member": "3 × (H2O taken up) on each face", "note": "The bare film that its change counts from lies on another cut of the crystal, so that change includes rearranging the film from one cut to the other. Some of its molecules are on no cation, and its levels depend on how those are turned, so they aren't compared.", "r²SCAN+rVV10": -1.0, "r²SCAN": -0.869, "PBEsol": -0.944, "LDA": -1.325, "one-shot HSE06": -0.7}, {"member": "5 × (H2O taken up) on each face", "note": "The bare film that its change counts from lies on another cut of the crystal, so that change includes rearranging the film from one cut to the other. Some of its molecules are on no cation, and its levels depend on how those are turned, so they aren't compared.", "r²SCAN+rVV10": -0.955, "r²SCAN": -0.835, "PBEsol": -0.842, "LDA": -1.182, "one-shot HSE06": -0.679}], "agreement": {"margin": 0.03, "all methods": {"on_each_member's_sign": {"agree": 4, "disagree": 0}, "on_each_pair's_order": {"agree": 5, "disagree": 0, "too_close_to_tell": 1}}, "r²SCAN against r²SCAN+rVV10": {"on_each_member's_sign": {"agree": 4, "disagree": 0}, "on_each_pair's_order": {"agree": 6, "disagree": 0}, "mean_difference": 0.126, "mean_absolute_difference_as_percent_of_the_mean_size": 12.9, "mean_absolute_difference_in_changes_between_members_as_percent_of_their_mean_size": 9.8}, "PBEsol against r²SCAN+rVV10": {"on_each_member's_sign": {"agree": 4, "disagree": 0}, "on_each_pair's_order": {"agree": 6, "disagree": 0}, "mean_difference": 0.0915, "mean_absolute_difference_as_percent_of_the_mean_size": 9.4, "mean_absolute_difference_in_changes_between_members_as_percent_of_their_mean_size": 18.9}, "LDA against r²SCAN+rVV10": {"on_each_member's_sign": {"agree": 4, "disagree": 0}, "on_each_pair's_order": {"agree": 6, "disagree": 0}, "mean_difference": -0.261, "mean_absolute_difference_as_percent_of_the_mean_size": 26.7, "mean_absolute_difference_in_changes_between_members_as_percent_of_their_mean_size": 57.1}, "one-shot HSE06 against r²SCAN+rVV10": {"on_each_member's_sign": {"agree": 4, "disagree": 0}, "on_each_pair's_order": {"agree": 5, "disagree": 0, "too_close_to_tell": 1}, "mean_difference": 0.292, "mean_absolute_difference_as_percent_of_the_mean_size": 29.9, "mean_absolute_difference_in_changes_between_members_as_percent_of_their_mean_size": 21.0}}}, {"quantity": "the mean surface stress, in N/m", "methods_and_checks": ["Single points, in VASP unless another code is named, on r²SCAN+rVV10 structures that the learned potential PET-MAD searched, at 0 K with static nuclei. One-shot HSE06 is HSE06's energy and levels on r²SCAN+rVV10's orbitals, without self-consistency. It hasn't been checked against measurements. A search with twice the effort, from another seed, found a lower form, by over 0.02 J/m², in 3 of 34 films with an ending or moved ions that keep their phase. The largest gain was 0.09 J/m², or 8% of their mean surface energy. The records give the forms so found, but a film with no such start may have missed as much."], "members": [{"member": "1 × (H2O taken up) on each face", "r²SCAN+rVV10": 2.53}, {"member": "2 × (H2O taken up) on each face", "note": "The bare film that its change counts from lies on another cut of the crystal, so that change includes rearranging the film from one cut to the other.", "r²SCAN+rVV10": 0.07}, {"member": "3 × (H2O taken up) on each face", "note": "The bare film that its change counts from lies on another cut of the crystal, so that change includes rearranging the film from one cut to the other. Some of its molecules are on no cation, and its levels depend on how those are turned, so they aren't compared.", "r²SCAN+rVV10": 0.16}, {"member": "5 × (H2O taken up) on each face", "note": "The bare film that its change counts from lies on another cut of the crystal, so that change includes rearranging the film from one cut to the other. Some of its molecules are on no cation, and its levels depend on how those are turned, so they aren't compared.", "r²SCAN+rVV10": 0.74}, {"member": "2 × (HF taken up) on each face", "note": "The bare film that its change counts from lies on another cut of the crystal, so that change includes rearranging the film from one cut to the other.", "r²SCAN+rVV10": -0.02}, {"member": "3 × (HF taken up) on each face", "note": "The bare film that its change counts from lies on another cut of the crystal, so that change includes rearranging the film from one cut to the other. Some of its molecules are on no cation, and its levels depend on how those are turned, so they aren't compared.", "r²SCAN+rVV10": -0.03}, {"member": "2 × (HCl taken up) on each face", "note": "Some of its molecules are on no cation, and its levels depend on how those are turned, so they aren't compared.", "r²SCAN+rVV10": 0.9}, {"member": "1 × (NH3 taken up) on each face", "note": "The first empty level of the film lies so near the vacuum's that it may be a state of the vacuum.", "r²SCAN+rVV10": 2.3}, {"member": "2 × (NH3 taken up) on each face", "note": "Some of its molecules are on no cation, and its levels depend on how those are turned, so they aren't compared.", "r²SCAN+rVV10": 2.73}, {"member": "1 × (O replaced by 2 F) on each face", "note": "The bare film that its change counts from lies on another cut of the crystal, so that change includes rearranging the film from one cut to the other.", "r²SCAN+rVV10": 1.95}, {"member": "2 × (O replaced by 2 F) on each face", "note": "The bare film that its change counts from lies on another cut of the crystal, so that change includes rearranging the film from one cut to the other.", "r²SCAN+rVV10": 2.03}, {"member": "1 × (O replaced by 2 Cl) on each face", "r²SCAN+rVV10": -1.57}, {"member": "2 × (O replaced by NH) on each face", "r²SCAN+rVV10": 0.97}, {"member": "1 × (3 O replaced by 2 N) on each face", "r²SCAN+rVV10": -4.03}, {"member": "1 × (O added as a peroxide) on each face", "r²SCAN+rVV10": -0.43}]}, {"quantity": "the mean surface energy of its two faces, against free HF at 0 K, in J/m²", "methods_and_checks": ["Single points, in VASP unless another code is named, on r²SCAN+rVV10 structures that the learned potential PET-MAD searched, at 0 K with static nuclei. One-shot HSE06 is HSE06's energy and levels on r²SCAN+rVV10's orbitals, without self-consistency. It hasn't been checked against measurements. A search with twice the effort, from another seed, found a lower form, by over 0.02 J/m², in 3 of 34 films with an ending or moved ions that keep their phase. The largest gain was 0.09 J/m², or 8% of their mean surface energy. The records give the forms so found, but a film with no such start may have missed as much."], "members": [{"member": "2 × (HF taken up) on each face", "note": "The bare film that its change counts from lies on another cut of the crystal, so that change includes rearranging the film from one cut to the other.", "r²SCAN+rVV10": -0.449, "r²SCAN": -0.548, "PBEsol": -0.553, "LDA": -0.721, "one-shot HSE06": -0.484}, {"member": "3 × (HF taken up) on each face", "note": "The bare film that its change counts from lies on another cut of the crystal, so that change includes rearranging the film from one cut to the other. Some of its molecules are on no cation, and its levels depend on how those are turned, so they aren't compared.", "r²SCAN+rVV10": -0.729, "r²SCAN": -0.793, "PBEsol": -0.805, "LDA": -1.093, "one-shot HSE06": -0.682}], "agreement": {"margin": 0.02, "all methods": {"on_each_member's_sign": {"agree": 2, "disagree": 0}, "on_each_pair's_order": {"agree": 1, "disagree": 0}}, "r²SCAN against r²SCAN+rVV10": {"on_each_member's_sign": {"agree": 2, "disagree": 0}, "on_each_pair's_order": {"agree": 1, "disagree": 0}, "mean_difference": -0.0815, "mean_absolute_difference_as_percent_of_the_mean_size": 13.8, "mean_absolute_difference_in_changes_between_members_as_percent_of_their_mean_size": 12.5}, "PBEsol against r²SCAN+rVV10": {"on_each_member's_sign": {"agree": 2, "disagree": 0}, "on_each_pair's_order": {"agree": 1, "disagree": 0}, "mean_difference": -0.09, "mean_absolute_difference_as_percent_of_the_mean_size": 15.3, "mean_absolute_difference_in_changes_between_members_as_percent_of_their_mean_size": 10.0}, "LDA against r²SCAN+rVV10": {"on_each_member's_sign": {"agree": 2, "disagree": 0}, "on_each_pair's_order": {"agree": 1, "disagree": 0}, "mean_difference": -0.318, "mean_absolute_difference_as_percent_of_the_mean_size": 54.0, "mean_absolute_difference_in_changes_between_members_as_percent_of_their_mean_size": 32.9}, "one-shot HSE06 against r²SCAN+rVV10": {"on_each_member's_sign": {"agree": 2, "disagree": 0}, "on_each_pair's_order": {"agree": 1, "disagree": 0}, "mean_difference": 0.006, "mean_absolute_difference_as_percent_of_the_mean_size": 7.0, "mean_absolute_difference_in_changes_between_members_as_percent_of_their_mean_size": 29.3}}}, {"quantity": "the film's energy over the compound's usual crystal, against free HF at 0 K, in meV per cation", "methods_and_checks": ["Single points, in VASP unless another code is named, on r²SCAN+rVV10 structures that the learned potential PET-MAD searched, at 0 K with static nuclei. One-shot HSE06 is HSE06's energy and levels on r²SCAN+rVV10's orbitals, without self-consistency. It hasn't been checked against measurements. A search with twice the effort, from another seed, found a lower form, by over 0.02 J/m², in 3 of 34 films with an ending or moved ions that keep their phase. The largest gain was 0.09 J/m², or 8% of their mean surface energy. The records give the forms so found, but a film with no such start may have missed as much."], "members": [{"member": "2 × (HF taken up) on each face", "note": "The bare film that its change counts from lies on another cut of the crystal, so that change includes rearranging the film from one cut to the other.", "r²SCAN+rVV10": 0.9, "r²SCAN": -38.3, "PBEsol": 0.9, "LDA": 5.7, "one-shot HSE06": -36.8}, {"member": "3 × (HF taken up) on each face", "note": "The bare film that its change counts from lies on another cut of the crystal, so that change includes rearranging the film from one cut to the other. Some of its molecules are on no cation, and its levels depend on how those are turned, so they aren't compared.", "r²SCAN+rVV10": -46.5, "r²SCAN": -79.8, "PBEsol": -41.8, "LDA": -57.3, "one-shot HSE06": -70.4}], "agreement": {"margin": 3.0, "all methods": {"on_each_member's_sign": {"agree": 1, "disagree": 1}, "on_each_pair's_order": {"agree": 1, "disagree": 0}}, "r²SCAN against r²SCAN+rVV10": {"on_each_member's_sign": {"agree": 1, "disagree": 0, "too_close_to_tell": 1}, "on_each_pair's_order": {"agree": 1, "disagree": 0}, "mean_difference": -36.2, "mean_absolute_difference_as_percent_of_the_mean_size": 153.0, "mean_absolute_difference_in_changes_between_members_as_percent_of_their_mean_size": 12.4}, "PBEsol against r²SCAN+rVV10": {"on_each_member's_sign": {"agree": 1, "disagree": 0, "too_close_to_tell": 1}, "on_each_pair's_order": {"agree": 1, "disagree": 0}, "mean_difference": 2.35, "mean_absolute_difference_as_percent_of_the_mean_size": 9.9, "mean_absolute_difference_in_changes_between_members_as_percent_of_their_mean_size": 9.9}, "LDA against r²SCAN+rVV10": {"on_each_member's_sign": {"agree": 1, "disagree": 0, "too_close_to_tell": 1}, "on_each_pair's_order": {"agree": 1, "disagree": 0}, "mean_difference": -3.0, "mean_absolute_difference_as_percent_of_the_mean_size": 32.9, "mean_absolute_difference_in_changes_between_members_as_percent_of_their_mean_size": 32.9}, "one-shot HSE06 against r²SCAN+rVV10": {"on_each_member's_sign": {"agree": 1, "disagree": 0, "too_close_to_tell": 1}, "on_each_pair's_order": {"agree": 1, "disagree": 0}, "mean_difference": -30.8, "mean_absolute_difference_as_percent_of_the_mean_size": 130.0, "mean_absolute_difference_in_changes_between_members_as_percent_of_their_mean_size": 29.1}}}, {"quantity": "the energy of the change from the bare film, against free HF at 0 K, in eV for each (HF taken up)", "methods_and_checks": ["Single points, in VASP unless another code is named, on r²SCAN+rVV10 structures that the learned potential PET-MAD searched, at 0 K with static nuclei. One-shot HSE06 is HSE06's energy and levels on r²SCAN+rVV10's orbitals, without self-consistency. It hasn't been checked against measurements. A search with twice the effort, from another seed, found a lower form, by over 0.02 J/m², in 3 of 34 films with an ending or moved ions that keep their phase. The largest gain was 0.09 J/m², or 8% of their mean surface energy. The records give the forms so found, but a film with no such start may have missed as much."], "members": [{"member": "2 × (HF taken up) on each face", "note": "The bare film that its change counts from lies on another cut of the crystal, so that change includes rearranging the film from one cut to the other.", "r²SCAN+rVV10": -1.471, "r²SCAN": -1.367, "PBEsol": -1.305, "LDA": -1.661, "one-shot HSE06": -1.179}, {"member": "3 × (HF taken up) on each face", "note": "The bare film that its change counts from lies on another cut of the crystal, so that change includes rearranging the film from one cut to the other. Some of its molecules are on no cation, and its levels depend on how those are turned, so they aren't compared.", "r²SCAN+rVV10": -1.17, "r²SCAN": -1.077, "PBEsol": -1.041, "LDA": -1.36, "one-shot HSE06": -0.92}], "agreement": {"margin": 0.03, "all methods": {"on_each_member's_sign": {"agree": 2, "disagree": 0}, "on_each_pair's_order": {"agree": 1, "disagree": 0}}, "r²SCAN against r²SCAN+rVV10": {"on_each_member's_sign": {"agree": 2, "disagree": 0}, "on_each_pair's_order": {"agree": 1, "disagree": 0}, "mean_difference": 0.0985, "mean_absolute_difference_as_percent_of_the_mean_size": 7.5, "mean_absolute_difference_in_changes_between_members_as_percent_of_their_mean_size": 3.7}, "PBEsol against r²SCAN+rVV10": {"on_each_member's_sign": {"agree": 2, "disagree": 0}, "on_each_pair's_order": {"agree": 1, "disagree": 0}, "mean_difference": 0.148, "mean_absolute_difference_as_percent_of_the_mean_size": 11.2, "mean_absolute_difference_in_changes_between_members_as_percent_of_their_mean_size": 12.3}, "LDA against r²SCAN+rVV10": {"on_each_member's_sign": {"agree": 2, "disagree": 0}, "on_each_pair's_order": {"agree": 1, "disagree": 0}, "mean_difference": -0.19, "mean_absolute_difference_as_percent_of_the_mean_size": 14.4, "mean_absolute_difference_in_changes_between_members_as_percent_of_their_mean_size": 0.0}, "one-shot HSE06 against r²SCAN+rVV10": {"on_each_member's_sign": {"agree": 2, "disagree": 0}, "on_each_pair's_order": {"agree": 1, "disagree": 0}, "mean_difference": 0.271, "mean_absolute_difference_as_percent_of_the_mean_size": 20.5, "mean_absolute_difference_in_changes_between_members_as_percent_of_their_mean_size": 14.0}}}, {"quantity": "the mean surface energy of its two faces, against free NH3 at 0 K, in J/m²", "methods_and_checks": ["Single points, in VASP unless another code is named, on r²SCAN+rVV10 structures that the learned potential PET-MAD searched, at 0 K with static nuclei. One-shot HSE06 is HSE06's energy and levels on r²SCAN+rVV10's orbitals, without self-consistency. r²SCAN+rVV10's adsorption energies of water, with no vibrations, against 10 heats measured on oxides' powders: 39% off on average (our mark is 25%), and 10 are too large in size; the changes between them are 59% off (mark 50%), and 26 of 33 go the right way. This missed our marks. r²SCAN+rVV10's adsorption energies of water and ammonia, with no vibrations, against 6 from thermal desorption off single faces of TiO2 and MgO: 24% off on average (our mark is 25%), and 5 are too large in size; the changes between them are 40% off (mark 50%), and 6 of 6 go the right way. This met our marks. r²SCAN+rVV10's surface energies with water, against 7 measured on powders: 62% off on average (our mark is 25%), and 0 are too large in size; the changes between them are 92% off (mark 50%), and 13 of 17 go the right way. This missed our marks. A search with twice the effort, from another seed, found a lower form, by over 0.02 J/m², in 3 of 34 films with an ending or moved ions that keep their phase. The largest gain was 0.09 J/m², or 8% of their mean surface energy. The records give the forms so found, but a film with no such start may have missed as much."], "members": [{"member": "1 × (NH3 taken up) on each face", "note": "The first empty level of the film lies so near the vacuum's that it may be a state of the vacuum.", "r²SCAN+rVV10": 0.521, "r²SCAN": 0.384, "PBEsol": 0.319, "LDA": 0.368, "one-shot HSE06": 0.329}, {"member": "2 × (NH3 taken up) on each face", "note": "Some of its molecules are on no cation, and its levels depend on how those are turned, so they aren't compared.", "r²SCAN+rVV10": 0.26, "r²SCAN": 0.187, "PBEsol": 0.122, "LDA": 0.064, "one-shot HSE06": 0.192}], "agreement": {"margin": 0.02, "all methods": {"on_each_member's_sign": {"agree": 2, "disagree": 0}, "on_each_pair's_order": {"agree": 1, "disagree": 0}}, "r²SCAN against r²SCAN+rVV10": {"on_each_member's_sign": {"agree": 2, "disagree": 0}, "on_each_pair's_order": {"agree": 1, "disagree": 0}, "mean_difference": -0.105, "mean_absolute_difference_as_percent_of_the_mean_size": 26.9, "mean_absolute_difference_in_changes_between_members_as_percent_of_their_mean_size": 24.5}, "PBEsol against r²SCAN+rVV10": {"on_each_member's_sign": {"agree": 2, "disagree": 0}, "on_each_pair's_order": {"agree": 1, "disagree": 0}, "mean_difference": -0.17, "mean_absolute_difference_as_percent_of_the_mean_size": 43.5, "mean_absolute_difference_in_changes_between_members_as_percent_of_their_mean_size": 24.5}, "LDA against r²SCAN+rVV10": {"on_each_member's_sign": {"agree": 2, "disagree": 0}, "on_each_pair's_order": {"agree": 1, "disagree": 0}, "mean_difference": -0.175, "mean_absolute_difference_as_percent_of_the_mean_size": 44.7, "mean_absolute_difference_in_changes_between_members_as_percent_of_their_mean_size": 16.5}, "one-shot HSE06 against r²SCAN+rVV10": {"on_each_member's_sign": {"agree": 2, "disagree": 0}, "on_each_pair's_order": {"agree": 1, "disagree": 0}, "mean_difference": -0.13, "mean_absolute_difference_as_percent_of_the_mean_size": 33.3, "mean_absolute_difference_in_changes_between_members_as_percent_of_their_mean_size": 47.5}}}, {"quantity": "the film's energy over the compound's usual crystal, against free NH3 at 0 K, in meV per cation", "methods_and_checks": ["Single points, in VASP unless another code is named, on r²SCAN+rVV10 structures that the learned potential PET-MAD searched, at 0 K with static nuclei. One-shot HSE06 is HSE06's energy and levels on r²SCAN+rVV10's orbitals, without self-consistency. r²SCAN+rVV10's adsorption energies of water, with no vibrations, against 10 heats measured on oxides' powders: 39% off on average (our mark is 25%), and 10 are too large in size; the changes between them are 59% off (mark 50%), and 26 of 33 go the right way. This missed our marks. r²SCAN+rVV10's adsorption energies of water and ammonia, with no vibrations, against 6 from thermal desorption off single faces of TiO2 and MgO: 24% off on average (our mark is 25%), and 5 are too large in size; the changes between them are 40% off (mark 50%), and 6 of 6 go the right way. This met our marks. r²SCAN+rVV10's surface energies with water, against 7 measured on powders: 62% off on average (our mark is 25%), and 0 are too large in size; the changes between them are 92% off (mark 50%), and 13 of 17 go the right way. This missed our marks. A search with twice the effort, from another seed, found a lower form, by over 0.02 J/m², in 3 of 34 films with an ending or moved ions that keep their phase. The largest gain was 0.09 J/m², or 8% of their mean surface energy. The records give the forms so found, but a film with no such start may have missed as much."], "members": [{"member": "1 × (NH3 taken up) on each face", "note": "The first empty level of the film lies so near the vacuum's that it may be a state of the vacuum.", "r²SCAN+rVV10": 165.2, "r²SCAN": 119.7, "PBEsol": 148.7, "LDA": 190.2, "one-shot HSE06": 100.9}, {"member": "2 × (NH3 taken up) on each face", "note": "Some of its molecules are on no cation, and its levels depend on how those are turned, so they aren't compared.", "r²SCAN+rVV10": 121.0, "r²SCAN": 86.4, "PBEsol": 115.3, "LDA": 138.6, "one-shot HSE06": 77.7}], "agreement": {"margin": 3.0, "all methods": {"on_each_member's_sign": {"agree": 2, "disagree": 0}, "on_each_pair's_order": {"agree": 1, "disagree": 0}}, "r²SCAN against r²SCAN+rVV10": {"on_each_member's_sign": {"agree": 2, "disagree": 0}, "on_each_pair's_order": {"agree": 1, "disagree": 0}, "mean_difference": -40.0, "mean_absolute_difference_as_percent_of_the_mean_size": 28.0, "mean_absolute_difference_in_changes_between_members_as_percent_of_their_mean_size": 24.7}, "PBEsol against r²SCAN+rVV10": {"on_each_member's_sign": {"agree": 2, "disagree": 0}, "on_each_pair's_order": {"agree": 1, "disagree": 0}, "mean_difference": -11.1, "mean_absolute_difference_as_percent_of_the_mean_size": 7.8, "mean_absolute_difference_in_changes_between_members_as_percent_of_their_mean_size": 24.4}, "LDA against r²SCAN+rVV10": {"on_each_member's_sign": {"agree": 2, "disagree": 0}, "on_each_pair's_order": {"agree": 1, "disagree": 0}, "mean_difference": 21.3, "mean_absolute_difference_as_percent_of_the_mean_size": 14.9, "mean_absolute_difference_in_changes_between_members_as_percent_of_their_mean_size": 16.7}, "one-shot HSE06 against r²SCAN+rVV10": {"on_each_member's_sign": {"agree": 2, "disagree": 0}, "on_each_pair's_order": {"agree": 1, "disagree": 0}, "mean_difference": -53.8, "mean_absolute_difference_as_percent_of_the_mean_size": 37.6, "mean_absolute_difference_in_changes_between_members_as_percent_of_their_mean_size": 47.5}}}, {"quantity": "the energy of the change from the bare film, against free NH3 at 0 K, in eV for each (NH3 taken up)", "methods_and_checks": ["Single points, in VASP unless another code is named, on r²SCAN+rVV10 structures that the learned potential PET-MAD searched, at 0 K with static nuclei. One-shot HSE06 is HSE06's energy and levels on r²SCAN+rVV10's orbitals, without self-consistency. r²SCAN+rVV10's adsorption energies of water, with no vibrations, against 10 heats measured on oxides' powders: 39% off on average (our mark is 25%), and 10 are too large in size; the changes between them are 59% off (mark 50%), and 26 of 33 go the right way. This missed our marks. r²SCAN+rVV10's adsorption energies of water and ammonia, with no vibrations, against 6 from thermal desorption off single faces of TiO2 and MgO: 24% off on average (our mark is 25%), and 5 are too large in size; the changes between them are 40% off (mark 50%), and 6 of 6 go the right way. This met our marks. r²SCAN+rVV10's surface energies with water, against 7 measured on powders: 62% off on average (our mark is 25%), and 0 are too large in size; the changes between them are 92% off (mark 50%), and 13 of 17 go the right way. This missed our marks. A search with twice the effort, from another seed, found a lower form, by over 0.02 J/m², in 3 of 34 films with an ending or moved ions that keep their phase. The largest gain was 0.09 J/m², or 8% of their mean surface energy. The records give the forms so found, but a film with no such start may have missed as much."], "members": [{"member": "1 × (NH3 taken up) on each face", "note": "The first empty level of the film lies so near the vacuum's that it may be a state of the vacuum.", "r²SCAN+rVV10": -0.97, "r²SCAN": -0.839, "PBEsol": -0.837, "LDA": -1.108, "one-shot HSE06": -0.705}, {"member": "2 × (NH3 taken up) on each face", "note": "Some of its molecules are on no cation, and its levels depend on how those are turned, so they aren't compared.", "r²SCAN+rVV10": -0.751, "r²SCAN": -0.62, "PBEsol": -0.619, "LDA": -0.864, "one-shot HSE06": -0.492}], "agreement": {"margin": 0.03, "all methods": {"on_each_member's_sign": {"agree": 2, "disagree": 0}, "on_each_pair's_order": {"agree": 1, "disagree": 0}}, "r²SCAN against r²SCAN+rVV10": {"on_each_member's_sign": {"agree": 2, "disagree": 0}, "on_each_pair's_order": {"agree": 1, "disagree": 0}, "mean_difference": 0.131, "mean_absolute_difference_as_percent_of_the_mean_size": 15.2, "mean_absolute_difference_in_changes_between_members_as_percent_of_their_mean_size": 0.0}, "PBEsol against r²SCAN+rVV10": {"on_each_member's_sign": {"agree": 2, "disagree": 0}, "on_each_pair's_order": {"agree": 1, "disagree": 0}, "mean_difference": 0.133, "mean_absolute_difference_as_percent_of_the_mean_size": 15.4, "mean_absolute_difference_in_changes_between_members_as_percent_of_their_mean_size": 0.5}, "LDA against r²SCAN+rVV10": {"on_each_member's_sign": {"agree": 2, "disagree": 0}, "on_each_pair's_order": {"agree": 1, "disagree": 0}, "mean_difference": -0.126, "mean_absolute_difference_as_percent_of_the_mean_size": 14.6, "mean_absolute_difference_in_changes_between_members_as_percent_of_their_mean_size": 11.4}, "one-shot HSE06 against r²SCAN+rVV10": {"on_each_member's_sign": {"agree": 2, "disagree": 0}, "on_each_pair's_order": {"agree": 1, "disagree": 0}, "mean_difference": 0.262, "mean_absolute_difference_as_percent_of_the_mean_size": 30.4, "mean_absolute_difference_in_changes_between_members_as_percent_of_their_mean_size": 2.7}}}, {"quantity": "the mean surface energy of its two faces, against free HF and H2O at 0 K, in J/m²", "methods_and_checks": ["Single points, in VASP unless another code is named, on r²SCAN+rVV10 structures that the learned potential PET-MAD searched, at 0 K with static nuclei. One-shot HSE06 is HSE06's energy and levels on r²SCAN+rVV10's orbitals, without self-consistency. It hasn't been checked against measurements. A search with twice the effort, from another seed, found a lower form, by over 0.02 J/m², in 3 of 34 films with an ending or moved ions that keep their phase. The largest gain was 0.09 J/m², or 8% of their mean surface energy. The records give the forms so found, but a film with no such start may have missed as much."], "members": [{"member": "1 × (O replaced by 2 F) on each face", "note": "The bare film that its change counts from lies on another cut of the crystal, so that change includes rearranging the film from one cut to the other.", "r²SCAN+rVV10": 0.591, "r²SCAN": 0.404, "PBEsol": 0.428, "LDA": 0.533, "one-shot HSE06": 0.362}, {"member": "2 × (O replaced by 2 F) on each face", "note": "The bare film that its change counts from lies on another cut of the crystal, so that change includes rearranging the film from one cut to the other.", "r²SCAN+rVV10": -0.435, "r²SCAN": -0.588, "PBEsol": -0.449, "LDA": -0.507, "one-shot HSE06": -0.518}], "agreement": {"margin": 0.02, "all methods": {"on_each_member's_sign": {"agree": 2, "disagree": 0}, "on_each_pair's_order": {"agree": 1, "disagree": 0}}, "r²SCAN against r²SCAN+rVV10": {"on_each_member's_sign": {"agree": 2, "disagree": 0}, "on_each_pair's_order": {"agree": 1, "disagree": 0}, "mean_difference": -0.17, "mean_absolute_difference_as_percent_of_the_mean_size": 33.1, "mean_absolute_difference_in_changes_between_members_as_percent_of_their_mean_size": 3.3}, "PBEsol against r²SCAN+rVV10": {"on_each_member's_sign": {"agree": 2, "disagree": 0}, "on_each_pair's_order": {"agree": 1, "disagree": 0}, "mean_difference": -0.0885, "mean_absolute_difference_as_percent_of_the_mean_size": 17.3, "mean_absolute_difference_in_changes_between_members_as_percent_of_their_mean_size": 14.5}, "LDA against r²SCAN+rVV10": {"on_each_member's_sign": {"agree": 2, "disagree": 0}, "on_each_pair's_order": {"agree": 1, "disagree": 0}, "mean_difference": -0.065, "mean_absolute_difference_as_percent_of_the_mean_size": 12.7, "mean_absolute_difference_in_changes_between_members_as_percent_of_their_mean_size": 1.4}, "one-shot HSE06 against r²SCAN+rVV10": {"on_each_member's_sign": {"agree": 2, "disagree": 0}, "on_each_pair's_order": {"agree": 1, "disagree": 0}, "mean_difference": -0.156, "mean_absolute_difference_as_percent_of_the_mean_size": 30.4, "mean_absolute_difference_in_changes_between_members_as_percent_of_their_mean_size": 14.2}}}, {"quantity": "the film's energy over the compound's usual crystal, against free HF and H2O at 0 K, in meV per cation", "methods_and_checks": ["Single points, in VASP unless another code is named, on r²SCAN+rVV10 structures that the learned potential PET-MAD searched, at 0 K with static nuclei. One-shot HSE06 is HSE06's energy and levels on r²SCAN+rVV10's orbitals, without self-consistency. It hasn't been checked against measurements. A search with twice the effort, from another seed, found a lower form, by over 0.02 J/m², in 3 of 34 films with an ending or moved ions that keep their phase. The largest gain was 0.09 J/m², or 8% of their mean surface energy. The records give the forms so found, but a film with no such start may have missed as much."], "members": [{"member": "1 × (O replaced by 2 F) on each face", "note": "The bare film that its change counts from lies on another cut of the crystal, so that change includes rearranging the film from one cut to the other.", "r²SCAN+rVV10": 177.1, "r²SCAN": 123.0, "PBEsol": 167.3, "LDA": 218.0, "one-shot HSE06": 106.5}, {"member": "2 × (O replaced by 2 F) on each face", "note": "The bare film that its change counts from lies on another cut of the crystal, so that change includes rearranging the film from one cut to the other.", "r²SCAN+rVV10": 3.2, "r²SCAN": -45.0, "PBEsol": 18.5, "LDA": 42.0, "one-shot HSE06": -42.6}], "agreement": {"margin": 3.0, "all methods": {"on_each_member's_sign": {"agree": 1, "disagree": 1}, "on_each_pair's_order": {"agree": 1, "disagree": 0}}, "r²SCAN against r²SCAN+rVV10": {"on_each_member's_sign": {"agree": 1, "disagree": 1}, "on_each_pair's_order": {"agree": 1, "disagree": 0}, "mean_difference": -51.1, "mean_absolute_difference_as_percent_of_the_mean_size": 56.7, "mean_absolute_difference_in_changes_between_members_as_percent_of_their_mean_size": 3.4}, "PBEsol against r²SCAN+rVV10": {"on_each_member's_sign": {"agree": 2, "disagree": 0}, "on_each_pair's_order": {"agree": 1, "disagree": 0}, "mean_difference": 2.75, "mean_absolute_difference_as_percent_of_the_mean_size": 13.9, "mean_absolute_difference_in_changes_between_members_as_percent_of_their_mean_size": 14.4}, "LDA against r²SCAN+rVV10": {"on_each_member's_sign": {"agree": 2, "disagree": 0}, "on_each_pair's_order": {"agree": 1, "disagree": 0}, "mean_difference": 39.9, "mean_absolute_difference_as_percent_of_the_mean_size": 44.2, "mean_absolute_difference_in_changes_between_members_as_percent_of_their_mean_size": 1.2}, "one-shot HSE06 against r²SCAN+rVV10": {"on_each_member's_sign": {"agree": 1, "disagree": 1}, "on_each_pair's_order": {"agree": 1, "disagree": 0}, "mean_difference": -58.2, "mean_absolute_difference_as_percent_of_the_mean_size": 64.6, "mean_absolute_difference_in_changes_between_members_as_percent_of_their_mean_size": 14.3}}}, {"quantity": "the energy of the change from the bare film, against free HF and H2O at 0 K, in eV for each (O replaced by 2 F)", "methods_and_checks": ["Single points, in VASP unless another code is named, on r²SCAN+rVV10 structures that the learned potential PET-MAD searched, at 0 K with static nuclei. One-shot HSE06 is HSE06's energy and levels on r²SCAN+rVV10's orbitals, without self-consistency. It hasn't been checked against measurements. A search with twice the effort, from another seed, found a lower form, by over 0.02 J/m², in 3 of 34 films with an ending or moved ions that keep their phase. The largest gain was 0.09 J/m², or 8% of their mean surface energy. The records give the forms so found, but a film with no such start may have missed as much."], "members": [{"member": "1 × (O replaced by 2 F) on each face", "note": "The bare film that its change counts from lies on another cut of the crystal, so that change includes rearranging the film from one cut to the other.", "r²SCAN+rVV10": -0.828, "r²SCAN": -0.8, "PBEsol": -0.614, "LDA": -0.774, "one-shot HSE06": -0.638}, {"member": "2 × (O replaced by 2 F) on each face", "note": "The bare film that its change counts from lies on another cut of the crystal, so that change includes rearranging the film from one cut to the other.", "r²SCAN+rVV10": -1.457, "r²SCAN": -1.408, "PBEsol": -1.199, "LDA": -1.444, "one-shot HSE06": -1.214}], "agreement": {"margin": 0.03, "all methods": {"on_each_member's_sign": {"agree": 2, "disagree": 0}, "on_each_pair's_order": {"agree": 1, "disagree": 0}}, "r²SCAN against r²SCAN+rVV10": {"on_each_member's_sign": {"agree": 2, "disagree": 0}, "on_each_pair's_order": {"agree": 1, "disagree": 0}, "mean_difference": 0.0385, "mean_absolute_difference_as_percent_of_the_mean_size": 3.4, "mean_absolute_difference_in_changes_between_members_as_percent_of_their_mean_size": 3.3}, "PBEsol against r²SCAN+rVV10": {"on_each_member's_sign": {"agree": 2, "disagree": 0}, "on_each_pair's_order": {"agree": 1, "disagree": 0}, "mean_difference": 0.236, "mean_absolute_difference_as_percent_of_the_mean_size": 20.7, "mean_absolute_difference_in_changes_between_members_as_percent_of_their_mean_size": 7.0}, "LDA against r²SCAN+rVV10": {"on_each_member's_sign": {"agree": 2, "disagree": 0}, "on_each_pair's_order": {"agree": 1, "disagree": 0}, "mean_difference": 0.0335, "mean_absolute_difference_as_percent_of_the_mean_size": 2.9, "mean_absolute_difference_in_changes_between_members_as_percent_of_their_mean_size": 6.5}, "one-shot HSE06 against r²SCAN+rVV10": {"on_each_member's_sign": {"agree": 2, "disagree": 0}, "on_each_pair's_order": {"agree": 1, "disagree": 0}, "mean_difference": 0.217, "mean_absolute_difference_as_percent_of_the_mean_size": 18.9, "mean_absolute_difference_in_changes_between_members_as_percent_of_their_mean_size": 8.4}}}, {"quantity": "the mean surface energy of its two faces, against free NH3 and H2O at 0 K, in J/m²", "methods_and_checks": ["Single points, in VASP unless another code is named, on r²SCAN+rVV10 structures that the learned potential PET-MAD searched, at 0 K with static nuclei. One-shot HSE06 is HSE06's energy and levels on r²SCAN+rVV10's orbitals, without self-consistency. It hasn't been checked against measurements. A search with twice the effort, from another seed, found a lower form, by over 0.02 J/m², in 3 of 34 films with an ending or moved ions that keep their phase. The largest gain was 0.09 J/m², or 8% of their mean surface energy. The records give the forms so found, but a film with no such start may have missed as much."], "members": [{"member": "2 × (O replaced by NH) on each face", "r²SCAN+rVV10": 2.089, "r²SCAN": 1.916, "PBEsol": 1.701, "LDA": 1.886, "one-shot HSE06": 1.695}, {"member": "1 × (3 O replaced by 2 N) on each face", "r²SCAN+rVV10": 4.699, "r²SCAN": 4.445, "PBEsol": 4.079, "LDA": 4.453, "one-shot HSE06": 4.037}], "agreement": {"margin": 0.02, "all methods": {"on_each_member's_sign": {"agree": 2, "disagree": 0}, "on_each_pair's_order": {"agree": 1, "disagree": 0}}, "r²SCAN against r²SCAN+rVV10": {"on_each_member's_sign": {"agree": 2, "disagree": 0}, "on_each_pair's_order": {"agree": 1, "disagree": 0}, "mean_difference": -0.213, "mean_absolute_difference_as_percent_of_the_mean_size": 6.3, "mean_absolute_difference_in_changes_between_members_as_percent_of_their_mean_size": 3.1}, "PBEsol against r²SCAN+rVV10": {"on_each_member's_sign": {"agree": 2, "disagree": 0}, "on_each_pair's_order": {"agree": 1, "disagree": 0}, "mean_difference": -0.504, "mean_absolute_difference_as_percent_of_the_mean_size": 14.8, "mean_absolute_difference_in_changes_between_members_as_percent_of_their_mean_size": 8.9}, "LDA against r²SCAN+rVV10": {"on_each_member's_sign": {"agree": 2, "disagree": 0}, "on_each_pair's_order": {"agree": 1, "disagree": 0}, "mean_difference": -0.224, "mean_absolute_difference_as_percent_of_the_mean_size": 6.6, "mean_absolute_difference_in_changes_between_members_as_percent_of_their_mean_size": 1.6}, "one-shot HSE06 against r²SCAN+rVV10": {"on_each_member's_sign": {"agree": 2, "disagree": 0}, "on_each_pair's_order": {"agree": 1, "disagree": 0}, "mean_difference": -0.528, "mean_absolute_difference_as_percent_of_the_mean_size": 15.6, "mean_absolute_difference_in_changes_between_members_as_percent_of_their_mean_size": 10.3}}}, {"quantity": "the film's energy over the compound's usual crystal, against free NH3 and H2O at 0 K, in meV per cation", "methods_and_checks": ["Single points, in VASP unless another code is named, on r²SCAN+rVV10 structures that the learned potential PET-MAD searched, at 0 K with static nuclei. One-shot HSE06 is HSE06's energy and levels on r²SCAN+rVV10's orbitals, without self-consistency. It hasn't been checked against measurements. A search with twice the effort, from another seed, found a lower form, by over 0.02 J/m², in 3 of 34 films with an ending or moved ions that keep their phase. The largest gain was 0.09 J/m², or 8% of their mean surface energy. The records give the forms so found, but a film with no such start may have missed as much."], "members": [{"member": "2 × (O replaced by NH) on each face", "r²SCAN+rVV10": 431.0, "r²SCAN": 379.3, "PBEsol": 383.0, "LDA": 447.4, "one-shot HSE06": 332.4}, {"member": "1 × (3 O replaced by 2 N) on each face", "r²SCAN+rVV10": 873.2, "r²SCAN": 807.9, "PBEsol": 785.9, "LDA": 882.3, "one-shot HSE06": 729.2}], "agreement": {"margin": 3.0, "all methods": {"on_each_member's_sign": {"agree": 2, "disagree": 0}, "on_each_pair's_order": {"agree": 1, "disagree": 0}}, "r²SCAN against r²SCAN+rVV10": {"on_each_member's_sign": {"agree": 2, "disagree": 0}, "on_each_pair's_order": {"agree": 1, "disagree": 0}, "mean_difference": -58.5, "mean_absolute_difference_as_percent_of_the_mean_size": 9.0, "mean_absolute_difference_in_changes_between_members_as_percent_of_their_mean_size": 3.1}, "PBEsol against r²SCAN+rVV10": {"on_each_member's_sign": {"agree": 2, "disagree": 0}, "on_each_pair's_order": {"agree": 1, "disagree": 0}, "mean_difference": -67.7, "mean_absolute_difference_as_percent_of_the_mean_size": 10.4, "mean_absolute_difference_in_changes_between_members_as_percent_of_their_mean_size": 8.9}, "LDA against r²SCAN+rVV10": {"on_each_member's_sign": {"agree": 2, "disagree": 0}, "on_each_pair's_order": {"agree": 1, "disagree": 0}, "mean_difference": 12.7, "mean_absolute_difference_as_percent_of_the_mean_size": 2.0, "mean_absolute_difference_in_changes_between_members_as_percent_of_their_mean_size": 1.7}, "one-shot HSE06 against r²SCAN+rVV10": {"on_each_member's_sign": {"agree": 2, "disagree": 0}, "on_each_pair's_order": {"agree": 1, "disagree": 0}, "mean_difference": -121.0, "mean_absolute_difference_as_percent_of_the_mean_size": 18.6, "mean_absolute_difference_in_changes_between_members_as_percent_of_their_mean_size": 10.3}}}]}